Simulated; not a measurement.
{"formula": "BiCrNbO6", "space_group": "Cmm2", "property": "band gap", "method": {"name": "HSE06, without phonons or spin–orbit coupling, but for the values that name the coupling", "program": "dft", "known_error": "In our tests on 44 magnetic insulators of 3d metals, HSE06 missed the measured gap, mostly an edge of absorption, by 0.7 eV on average, and was usually too wide."}, "notes": ["The least direct gap is taken within one spin.", "HSE06's band edges were sought on its k-mesh, at points where the ground state's bands lie at or near their edges, and where its own levels pointed to a narrower gap. So a place that symmetry doesn't fix is usually taken from those bands, and is only rough.", "HSE06 can hold up moments and open a false gap in a compound that is really a metal, as many with one d electron or a mixed valence are.", "That is with the moments along c, and is only an estimate, since a magnet's band edges may be other states in the two methods.", "Coordinates of k are in the reciprocal axes of the conventional cell.", "The remaining notes are on the crystal's structure and ground state.", "r²SCAN+U can choose the wrong magnetic order, or give one to a crystal that really has none."], "caution": "The crystal's structure or ground state is in some doubt; see the notes after the results.", "structure": {"cell": {"a": 6.701, "b": 6.844, "c": 9.562}, "sites": [["Bi", "2a", 0, 0, 0], ["Bi", "2b", 0, 0.5, 0.4867], ["Cr", "2a", 0, 0, 0.3298], ["Cr", "2b", 0, 0.5, 0.8172], ["Nb", "2a", 0, 0, 0.6621], ["Nb", "2b", 0, 0.5, 0.1525], ["O", "4d", 0.1841, 0, 0.4907], ["O", "4d", 0.2074, 0, 0.7953], ["O", "4d", 0.2098, 0, 0.1827], ["O", "4e", 0, 0.2958, 0.3191], ["O", "4e", 0, 0.3027, 0.6607], ["O", "4e", 0, 0.328, 0.9906]], "relaxed_in": "r²SCAN+U (U = 1 eV on Cr)", "starting_structure": "a calculated one from the Alexandria database"}, "values": {"band_gap_eV": 0.94, "gap_type": "indirect", "valence_top_at": "zone-boundary point k = (0.5, 0.5, 0.5)", "conduction_bottom_at": "zone-boundary point k = (0, 1, 0)", "least_direct_gap_eV": 1.4, "least_direct_gap_at": "near k = (0, 0.55, 0.5)", "band_gap_with_spin_orbit_eV": 0.96, "sizes_of_the_largest_moments_within_atomic_spheres_μB": {"Cr": 2.45}}, "ground_state": {"method": "r²SCAN+U", "program": "dft", "energy_above_hull_meV_per_atom": 120, "band_gap_eV": 0.27, "band_gap_with_spin_orbit_eV": 0.29, "magnetic_order": "ferrimagnetic"}, "notes_on_the_results": {"notes": ["Both edges belong to the spin of the positive moments.", "The gap with spin–orbit coupling is HSE06's, plus the 0.02 eV that the coupling adds to the gap in r²SCAN+U on this structure.", "The coupling changes the ground state's gap by at most a third, and on average narrows its direct gaps by under a third of the least one, so the bands are taken not to be inverted by it.", "The remaining notes are on the crystal's structure and ground state.", "The crystal's relaxation began in space group P4_2nm with 18 atoms in the primitive cell, and didn't keep that symmetry.", "Its opposed Cr moments are equal, as in an antiferromagnet, and it counts as ferrimagnetic only because no symmetry relates their sites.", "Against the structure on which the magnetic orders were first compared, the lowest one's relaxation strains the crystal by up to 1.1% and shifts atoms by up to 0.15 Å."]}, "run_times": {"this_property": ["HSE06 single point with band energies, 3 runs (18 atoms, 54 k-points, spin-polarised): from 65 s (bands at 5 k-points) to 76 s (bands at 11 k-points) on 16 vCPUs (AMD EPYC), summing to 3.6 min.", "PBEsol+U single point, 6 runs (18 atoms, 16 k-points, spin-polarised): 9 to 13 s each on 4 vCPUs (AMD EPYC), summing to 64 s.", "PBEsol+U search for the lowest filling of the orbitals (18 atoms, 16 k-points, spin-polarised, light settings): 19 s on 4 vCPUs (AMD EPYC).", "Together these used 63 vCPU-minutes."]}}